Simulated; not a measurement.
{"formula": "Rb2PbSn2S4", "space_group": "C2/m", "property": "Mössbauer parameters", "of": {"nucleus": "119Sn"}, "method": {"name": "r²SCAN+rVV10", "program": "dft", "known_error": "In our tests its isomer shifts missed 27 measured ones by 0.12 mm/s on average, and its splittings were typically a quarter off, and too large for tin(II)."}, "notes": ["The parameters are for atoms at rest. Velocities are for the γ ray of 23.87 keV. The splitting has the sign of eQVzz, for the excited level's tabulated quadrupole moment Q of −132 mb (Stone, IAEA, INDC(NDS)-0833, 2021).", "The isomer shift is against CaSnO₃ or SnO₂, from the density at the nucleus by a straight line that is fitted to the measured shifts of 27 sites. How well it ranks similar crystals hasn't been tested.", "Spin–orbit coupling is left out, which can move the gradients at and beside Pb and Sn. In our tests it moved some heavy elements' by next to nothing, and Bi's in Bi₂Se₃ by over half."], "caution": "The crystal's structure or ground state is in some doubt; see the notes after the results.", "values": {"sites": {"Sn": {"isomer_shift_mm_per_s": 2.79, "quadrupole_splitting_mm_per_s": 1.12, "Vzz_1e21_V_per_m2": -13.5, "asymmetry": 0.02, "Vzz_axis": "at 38° to its shortest bond (to S)"}}}, "structure": {"cell": {"a": 17.424, "b": 4.057, "c": 8.5, "beta": 118.74}, "sites": [["Rb", "4i", 0.1126, 0, 0.5299], ["Pb", "2a", 0, 0, 0], ["Sn", "4i", 0.3027, 0, 0.943], ["S", "4i", 0.1891, 0, 0.2497], ["S", "4i", 0.4543, 0, 0.205]], "relaxed_in": "r²SCAN+rVV10", "starting_structure": "a calculated one from the Alexandria database"}, "ground_state": {"method": "r²SCAN+rVV10", "program": "dft", "energy_above_hull_meV_per_atom": 44, "magnetic_order": "none"}, "notes_on_the_results": {"notes": ["By Löwdin's projections, Sn's valence shell holds 1.61 s and 2.02 p electrons, of which the p orbital along the axis of Vzz holds 0.76 electrons, and the two across it 0.63 each on average. These counts move charge from anions to cations, so they compare only between sites with like neighbours, and to about 0.03 electron. In our tests an imbalance of under 0.2 electron followed the gradient poorly. In a few test crystals an s electron was worth about +3.6 mm/s of shift, and a p electron −0.4.", "The remaining notes are on the crystal's structure and ground state.", "Spin–orbit coupling narrows the gap in r²SCAN+rVV10 little, if at all. In our tests on such compounds of Pb, Bi or Po, that gap was typically 20 to 30% narrower than HSE06's, which may itself be too wide."]}, "run_times": {"this_property": ["r²SCAN+rVV10 single point with electric field gradients (9 atoms, 135 k-points): 34 s on 4 vCPUs (Intel Xeon).", "r²SCAN+rVV10 single point (9 atoms, 135 k-points): 40 s on 4 vCPUs (Intel Xeon).", "Together these used 4.9 vCPU-minutes."]}}